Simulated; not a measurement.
{"formula": "Mg4FeRh5", "space_group": "P4/mmm", "property": "magnetocrystalline anisotropy and orbital moments", "method": {"name": "r²SCAN with spin–orbit coupling, in the projected form, by second variation, summed by tetrahedra", "program": "dft", "known_error": "On 20 ferromagnetic metals in our tests, given their measured structures and orders, it had the measured easy direction for 16 and the anisotropy constant within a factor of two for 10, but another order can reverse its sign. r²SCAN has no unique form for spins that can tilt. On 60 random magnets with small cells, in the DFT code but with smearing, older PAW data and coarser k-meshes, the spin–orbit part in its multicollinear form, which we trust less, differed from the projected form's by a median of 21%, and had the other sign for 6. In the projected form, second variation came within 10% of self-consistent runs for 56 of the 58 of those that had both."}, "notes": ["The anisotropy is for 0 K, and includes the dipolar energy. We haven't tested the orbital moments against measurements.", "An element's sites are numbered as they come in the structure.", "The remaining notes are on the crystal's structure and ground state.", "r²SCAN puts the magnetic metals Cr, Fe and Co too low in energy beside many of their compounds, so one that has been made can seem unstable, most of all where that element is among its competing phases.", "r²SCAN can give a metal moments that are too large, or that the real one lacks, and can choose the wrong order."], "structure": {"cell": {"a": 3.065, "c": 15.384}, "sites": [["Mg", "2g", 0, 0, 0.1975], ["Mg", "2g", 0, 0, 0.3987], ["Fe", "1a", 0, 0, 0], ["Rh", "1d", 0.5, 0.5, 0.5], ["Rh", "2h", 0.5, 0.5, 0.0921], ["Rh", "2h", 0.5, 0.5, 0.2972]], "relaxed_in": "r²SCAN", "starting_structure": "a calculated one from the Alexandria database"}, "values": {"anisotropy_constant_MJ_per_m3": -0.37, "anisotropy_energy_meV_per_magnetic_atom": -0.33, "easy_plane_at_right_angles_to": "c", "direction_is_clear_of_the_k_point_error": true, "field_that_turns_it_out_of_the_plane_T": 2.6, "spin_magnetisation_T": 0.36, "orbital_moments_μB": {"spins along c": {"Fe": 0.057, "Rh1": 0.001, "Rh2": 0.048, "Rh3": 0.002}, "spins along a": {"Fe": 0.058, "Rh1": 0.008, "Rh2": 0.045, "Rh3": 0.003}}}, "ground_state": {"method": "r²SCAN", "program": "dft", "energy_above_hull_meV_per_atom": 3, "magnetic_order": "ferromagnetic"}, "notes_on_the_results": {"notes": ["Spin–orbit coupling is added to the collinear state by second variation. In r²SCAN the spin moments within atomic spheres are Fe 3.45, Rh1 −0.08, Rh2 0.67 μB. The magnetic atoms are taken to be those of Fe.", "The spins lie in the plane at right angles to c. Along c they cost 0.330 meV per magnetic atom more, so K = −0.366 MJ/m³, to within about 0.019 from the k-points and how they are summed.", "In meV per magnetic atom, the energy along a less that along c is made of −0.172 from spin–orbit coupling in second variation with smearing, +0.000 from removing the smearing and −0.159 from the dipolar fields between the atoms (without a sample's shape). Half the change in each element's spin–orbit energy is Mg +0.000, Fe +0.013, Rh −0.179. That splits what two elements cause together equally between them, and would add up to the first part if second order were exact.", "Orbital moments are means over a site's atoms, projected on orthogonalised (Löwdin) atomic orbitals, in second variation, and positive where parallel to the atom's spin.", "As a magnet it has no easy axis, and so no magnetic hardness.", "The dipolar part is summed over the spin density of the run without spin–orbit coupling. It leaves out each atom's field on itself, taking an atom to be all the points that lie nearest to it. With touching spheres as the atoms, it would be −0.158 meV per magnetic atom, in place of −0.159.", "In its projected form, r²SCAN sees the spin density only along the direction that is being tested, so a tilt of the spins away from that direction has no exchange field.", "The finest k-mesh has 2,304 points. The directions' energies are summed on it by tetrahedra, which have no smearing but converge more slowly with the k-mesh. The density, the spin and orbital moments and the elements' shares have a Gaussian smearing of 0.1 eV. The PAW data and the cutoff, of 561 eV, are the defaults of the DFT code."]}, "run_times": {"this_property": ["r²SCAN single point (10 atoms, 288 k-points, spin-polarised): 43 s on 4 vCPUs (Intel Xeon).", "NumPy and SciPy, dipolar sum over the spin density: 10 s on 4 vCPUs (Intel Xeon).", "r²SCAN single point with force-theorem magnetic anisotropy, continued from the converged state (10 atoms, 288 k-points, 2,304-point k-mesh for the non-self-consistent bands, spin-polarised): 6.3 min on 4 vCPUs (Intel Xeon).", "Together these used 29 vCPU-minutes."]}}